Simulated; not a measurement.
{"formula": "Rb3PrEr2S6", "space_group": "C2/m", "property": "orbital make-up of the electronic states", "method": {"name": "r²SCAN+rVV10, with Löwdin's projections of the states", "program": "our DFT code", "known_error": "In our tests on 61 crystals, our DFT code and VASP agreed within 0.05 eV on a centre and 1 point on a share nine times in ten, but another choice of orbitals often changes a share by 10 to 60% of itself, and typically moves a centre by 0.1 eV, or by 0.3 for an early metal's d and 0.7 for a metal's p."}, "notes": ["Our DFT code projects the states on free atoms' orbitals, made orthogonal by Löwdin's method, and our own script averages over energy, so counts and shares are approximate.", "A shell's centre is the mean energy of the middle 80% of its filled states, over all its element's atoms, and its marks are the means around their 10% and 90% points. Its count includes its share of the bonds, so a formally empty shell has one too.", "Energies are from the valence-band top, and states are counted down to −17 eV. A shell may have gaps between its marks, so its centre is a mean and needn't be a level. Weight in a distant band can pull a mark far out, and the centre too.", "The shares of the highest filled and the lowest empty state are means over any states that are degenerate with them. Those within 0.3 eV can differ, since a flatter band nearby can outweigh that state.", "The rest of the states lies in shells that aren't named, such as most elements' outer s, or in no orbital, as between the atoms. Most metals' empty p shells aren't projected on, so their neighbours' counts and shares take in part of that weight.", "The d shells of Pr and Er are wide enough to take in part of the neighbours' states, so their weight in the filled states can be too high.", "These states are calculated without spin–orbit coupling, which would split Rb 4p.", "The remaining notes are on the crystal's structure and ground state.", "Pr and Er are calculated as trivalent, with their 4f electrons held in the core, so those moments and levels are left out. Their PAW files are pslibrary's, regenerated with an added f projector that was set by agreement with VASP.", "The gap in r²SCAN+rVV10 is usually too narrow, but the 4f levels that are left out, above all Pr's and Tb's, can really lie inside a wide gap, and make the real one narrower still."], "values": {"filled_shells": {"Rb 4p": {"electrons_per_atom": 6.0, "centre_eV": -10.11, "lower_mark_eV": -10.8, "upper_mark_eV": -9.9}, "Pr 5d": {"electrons_per_atom": 1.8, "centre_eV": null, "lower_mark_eV": null, "upper_mark_eV": -1.0}, "Er 5d": {"electrons_per_atom": 1.8, "centre_eV": null, "lower_mark_eV": null, "upper_mark_eV": -1.1}, "S 3p": {"electrons_per_atom": 4.9, "centre_eV": -1.37, "lower_mark_eV": -2.5, "upper_mark_eV": -0.4}}, "shares_within_0.3_eV_of_the_valence_band_top_percent": {"S 3p": 95, "Er 5d": 1, "Pr 5d": 1, "the rest": 3}, "shares_within_0.3_eV_of_the_conduction_band_bottom_percent": {"Er 5d": 38, "Pr 5d": 33, "S 3p": 8, "the rest": 21}, "shares_of_the_highest_filled_state_percent": {"S 3p": 98, "the rest": 2}, "shares_of_the_lowest_empty_state_percent": {"Er 5d": 39, "Pr 5d": 32, "S 3p": 7, "the rest": 22}}, "structure": {"cell": {"a": 7.06, "b": 12.228, "c": 7.973, "beta": 107.2}, "sites": [["Rb", "2a", 0, 0, 0], ["Rb", "4g", 0, 0.3359, 0], ["Pr", "2d", 0, 0.5, 0.5], ["Er", "4h", 0, 0.1669, 0.5], ["S", "4i", 0.2182, 0, 0.6943], ["S", "8j", 0.2385, 0.3267, 0.6953]], "relaxed_in": "r²SCAN+rVV10", "starting_structure": "a calculated one from the Alexandria database"}, "ground_state": {"method": "r²SCAN+rVV10", "program": "our DFT code", "energy_above_hull_meV_per_atom": 8, "magnetic_order_without_4f_moments": "none"}, "notes_on_the_results": {"notes": ["Part of Pr 5d lies far down, among the s bands, which pull its lower mark down to −10.9 eV, and can pull its centre too, which comes out at −2.68 eV, so neither is given as a value.", "Part of Er 5d lies far down, among the s bands, which pull its lower mark down to −11.1 eV, and can pull its centre too, which comes out at −2.86 eV, so neither is given as a value.", "The highest energy at which Rb 4p holds most of the states is −9.59 eV, and the next band begins 6.45 eV above that."]}, "run_times": {"this_property": ["Our DFT code, r²SCAN+rVV10 single point with density of states (12 atoms, 100 k-points, 800-point k-mesh for the density of states): 25 s on 16 vCPUs (AMD EPYC)."]}}